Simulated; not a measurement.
{"material": "amorphous Ta₅₂Ge₂₇Pb₂₁ oxide", "family": "optical oxide films and glasses", "design": {"base": "Ta", "second": "Ge", "second_percent": 27, "third": "Pb", "third_percent": 21, "fourth": null, "fourth_percent": 0}, "nominal_atomic_percent": {"Ge": 8.85, "O": 67.21, "Pb": 6.89, "Ta": 17.05}, "method": "One cell of this glass, which learned potentials quenched from the melt and DFT then relaxed. One cell's values scatter about the glass's. Springs kept the hot anions from pairing. So fast a quench leaves more disorder than a real glass has, and the composition may really crystallise or unmix. VASP then calculated the cells in r²SCAN+rVV10 at one k-point, without spin. A cell counts as relaxed if no force is over 0.15 eV/Å. A learned potential proposes how the ions follow a strain or a field, and directions in which it slides are pinned. That can leave one cell's modulus a fifth too high. The moduli are Voigt's averages, an upper bound. Neighbours are counted within 1.32 times the cation's usual distance to its three nearest anions, and their means are over the cations. The mean bond length averages each kind of bond's median. The formation energy is from the elements' crystals and molecules, whose runs had their own cutoff and k-meshes, with no correction. The electrons' responses are plain r²SCAN's. The spectrum is of independent electrons on a finer mesh, with the empty bands raised by HSE06's shift. Tauc's line is fitted where α is 30,000 to 200,000 per cm, and no gap is given where it ends well below the cells' lowest transitions. The index is at 633 nm, from ε∞ in a finite field, with that spectrum's dispersion.", "check_against_measurements": {"summary": "Against measurements on dense films and bulk glasses of oxides and oxynitrides, this method's mean error, and its root-mean-square error in a change, were: density 1% low and 5% (45 cases); Young's modulus 18% low and 21% (29 cases); index 1% high and 3% (34 cases); dielectric constant κ 3% low and 37% (76 cases); Tauc gap 13% low and 23% (31 cases, and 1 with no value). Over amorphous materials of all sorts, they were 1% high and 2% for 50 bond lengths, and 1% high and 13% for 53 coordination numbers. No formation energy or thermal conductivity was compared.", "properties": {"density": {"bar": "met", "least_change_taken_as_resolved": "12%"}, "Young's modulus": {"bar": "missed, with an error in a change of 21% (23% among films), against a bar of 11% and 64% for predicting no change", "least_change_taken_as_resolved": "26%"}, "refractive index": {"bar": "missed, with an error in a change of 4.1% among films, against a bar of 3.5% and 19% for predicting no change", "least_change_taken_as_resolved": "7%"}, "dielectric constant κ": {"bar": "missed, with an error in a change of 37% (45% among films), against a bar of 15% and 90% for predicting no change", "least_change_taken_as_resolved": "57%"}, "Tauc gap": {"bar": "missed, with an error in a change of 23%, against a bar of 9% and 39% for predicting no change", "least_change_taken_as_resolved": "26%"}, "mean bond length": {"bar": "missed, with an error in a change of 2.7% among films, against a bar of 2% and 22% for predicting no change", "least_change_taken_as_resolved": "4%"}, "mean coordination number": {"bar": "missed, with an error in a change of 13% (15% among films), against a bar of 10% and 69% for predicting no change", "least_change_taken_as_resolved": "17%"}}}, "atoms_in_the_cell": {"Ge": 9, "O": 70, "Pb": 7, "Ta": 18}, "density_g_per_cm3": 6.84, "youngs_modulus_gpa": 70.729, "mean_coordination": 5.324, "mean_bond_length_angstrom": 2.076, "formation_energy_ev_per_atom": -2.468, "static_dielectric_constant": 16.025, "refractive_index": 2.031, "tauc_gap_ev": 4.519, "bulk_modulus_gpa": 50.117, "shear_modulus_gpa": 27.961, "electronic_dielectric_constant": 3.96, "hse06_gap_between_levels_at_gamma_ev": 4.566, "failures": [], "structure_from_the_learned_potential": {"cubic_cell_side_angstrom": 11.872, "positions_angstrom": {"Ge": [[3.025, 7.893, 9.355], [2.935, 2.528, 7.688], [9.567, 11.67, 6.214], [5.878, 9.689, 2.98], [4.595, 7.091, 2.525], [5.665, 1.086, 10.629], [8.61, 3.97, 4.216], [3.942, 3.937, 10.358], [7.981, 6.734, 0.654]], "O": [[9.757, 1.384, 8.74], [9.263, 4.472, 5.711], [9.765, 11.535, 1.624], [5.077, 5.683, 1.638], [6.961, 8.114, 9.07], [11.002, 9.229, 6.651], [2.847, 7.023, 2.559], [11.347, 6.69, 9.985], [4.401, 2.296, 10.78], [11.797, 8.657, 0.336], [5.324, 1.317, 3.986], [9.938, 3.834, 3.062], [2.085, 5.484, 5.293], [8.425, 11.152, 7.516], [2.848, 8.119, 5.015], [3.644, 3.921, 8.573], [4.569, 7.095, 9.131], [2.575, 7.83, 11.002], [5.251, 5.002, 10.653], [1.742, 10.217, 6.733], [10.588, 4.876, 0.209], [2.171, 7.037, 8.085], [8.884, 1.383, 6.07], [0.442, 0.109, 8.921], [11.218, 11.813, 6.672], [0.364, 5.827, 2.849], [2.466, 4.248, 11.195], [1.201, 2.638, 7.992], [7.663, 5.029, 1.134], [10.73, 3.837, 9.425], [7.333, 2.895, 3.727], [9.429, 5.914, 8.222], [4.719, 11.561, 10.191], [9.437, 7.724, 4.393], [0.788, 11.48, 1.096], [7.624, 6.817, 5.974], [4.13, 11.033, 6.38], [7.909, 7.557, 2.197], [3.223, 9.604, 8.902], [0.548, 3.146, 1.738], [9.449, 9.001, 9.192], [3.763, 2.893, 6.157], [9.407, 7.272, 11.549], [1.886, 10.661, 3.876], [6.53, 5.585, 8.179], [6.346, 1.631, 6.647], [10.317, 10.357, 11.28], [4.506, 10.154, 3.974], [5.106, 8.634, 1.799], [11.822, 1.883, 10.859], [6.615, 7.259, 11.59], [11.273, 9.51, 2.963], [8.172, 3.47, 7.973], [6.445, 0.813, 0.286], [9.509, 10.584, 4.865], [6.535, 4.222, 6.033], [7.61, 5.366, 3.652], [0.166, 9.135, 9.177], [7.607, 10.654, 10.487], [5.637, 2.814, 1.577], [6.499, 11.181, 2.371], [8.06, 5.384, 10.339], [5.99, 10.516, 8.058], [3.843, 0.366, 1.641], [6.896, 1.389, 9.415], [5.53, 7.05, 3.998], [3.434, 0.96, 8.234], [7.064, 9.18, 4.144], [0.236, 7.709, 4.914], [5.016, 4.137, 3.858]], "Pb": [[1.495, 6.248, 0.083], [6.299, 11.421, 5.597], [2.628, 10.258, 1.696], [3.983, 5.871, 6.97], [8.889, 0.421, 11.525], [11.782, 6.975, 7.556], [1.788, 1.863, 0.314]], "Ta": [[7.983, 1.703, 7.843], [10.657, 9.028, 4.683], [11.153, 10.416, 1.246], [6.268, 4.376, 2.341], [11.552, 1.958, 9.088], [6.287, 6.452, 9.886], [1.64, 6.741, 4.128], [8.044, 5.283, 7.079], [10.724, 8.573, 10.605], [5.493, 0.93, 2.084], [11.261, 4.487, 1.927], [0.248, 10.484, 7.769], [9.923, 5.343, 10.166], [2.956, 9.985, 5.164], [7.51, 7.294, 4.127], [5.496, 2.919, 5.244], [7.736, 9.802, 8.926], [4.237, 11.072, 8.401]]}}, "structure_relaxed_by_dft": {"cubic_cell_side_angstrom": 11.631, "positions_angstrom": {"Ge": [[3.299, 7.911, 9.575], [2.798, 2.481, 7.63], [9.365, 0.108, 5.772], [5.78, 9.237, 2.793], [4.279, 6.87, 1.913], [5.558, 1.286, 10.629], [8.319, 3.19, 4.324], [3.855, 4.136, 10.12], [8.058, 5.522, 0.441]], "O": [[9.472, 1.336, 8.629], [8.853, 4.482, 5.396], [9.615, 0.284, 1.86], [4.349, 5.288, 1.175], [7.549, 8.212, 9.165], [10.479, 9.048, 6.451], [2.638, 6.901, 2.557], [0.115, 5.959, 9.586], [4.351, 2.539, 10.691], [0.172, 8.978, 0.263], [4.757, 1.011, 4.113], [9.543, 3.262, 3.04], [1.858, 5.272, 5.369], [8.189, 11.354, 7.117], [2.89, 7.634, 5.187], [3.597, 3.894, 8.354], [5.037, 8.054, 9.701], [2.724, 7.542, 11.157], [5.035, 5.392, 10.186], [1.51, 9.811, 6.493], [9.819, 4.881, 0.175], [2.824, 6.864, 8.257], [8.814, 1.791, 5.647], [0.385, 0.017, 8.73], [10.981, 0.06, 6.362], [0.043, 5.657, 3.078], [2.314, 4.266, 10.884], [1.082, 2.612, 7.876], [7.012, 4.177, 0.953], [10.449, 3.656, 9.2], [6.857, 2.266, 3.938], [9.287, 5.883, 7.865], [4.759, 11.454, 10.143], [9.294, 7.312, 4.327], [0.8, 11.563, 1.303], [7.142, 6.602, 5.517], [4.011, 10.64, 6.4], [8.815, 6.006, 2.102], [3.01, 9.597, 9.008], [0.16, 3.485, 1.414], [9.802, 9.927, 8.769], [3.481, 2.65, 6.044], [9.817, 7.368, 10.499], [2.181, 10.097, 3.649], [6.452, 6.01, 8.045], [6.149, 1.506, 6.638], [9.917, 10.475, 11.309], [4.788, 9.292, 4.248], [4.752, 8.528, 1.512], [0.034, 1.771, 10.739], [6.929, 6.893, 0.13], [10.871, 9.432, 2.862], [8.001, 3.529, 7.788], [6.381, 1.047, 0.526], [9.112, 10.451, 4.626], [6.176, 4.093, 6.097], [7.18, 4.662, 3.512], [0.39, 8.768, 8.911], [7.583, 10.927, 10.227], [4.816, 2.665, 1.811], [6.313, 10.861, 2.526], [7.996, 5.341, 10.198], [6.002, 10.347, 7.991], [3.766, 0.11, 1.482], [6.74, 1.73, 9.398], [5.598, 6.366, 3.021], [3.312, 0.933, 8.238], [7.241, 8.357, 3.066], [0.327, 7.822, 4.717], [4.593, 3.978, 3.974]], "Pb": [[1.17, 6.032, 0.03], [6.155, 11.0, 5.459], [2.411, 9.83, 1.29], [4.094, 5.743, 6.543], [8.745, 1.035, 11.508], [0.643, 6.753, 7.522], [1.777, 2.106, 0.583]], "Ta": [[7.729, 1.741, 7.801], [10.283, 8.819, 4.569], [10.84, 10.642, 1.394], [5.611, 4.294, 2.299], [11.301, 1.853, 8.982], [6.405, 6.745, 9.869], [1.497, 6.503, 4.098], [7.703, 5.227, 6.817], [10.718, 8.944, 10.352], [5.219, 0.826, 2.216], [10.503, 4.556, 2.059], [0.001, 10.225, 7.539], [9.915, 5.378, 9.594], [2.961, 9.512, 5.153], [7.595, 6.574, 3.674], [5.211, 2.667, 5.199], [7.833, 10.007, 8.739], [4.195, 10.888, 8.395]]}}, "run_times": ["melt and quench on the learned potential PET-MAD-S 1.6 (with VASP's single points, to correct its pressure), 6 runs (97 to 104 atoms): 6,220 to 12,089 s each on 4 vCPUs (AMD EPYC, Intel Xeon).", "r²SCAN+rVV10 relaxation in VASP, 6 runs (97 to 104 atoms): 1,421 to 7,437 s each on 16 vCPUs (AMD EPYC, Intel Xeon).", "r²SCAN response to a field in VASP, 4 runs (97 to 104 atoms): 2,413 to 4,339 s each on 16 vCPUs (AMD EPYC).", "r²SCAN+rVV10 force constants in VASP, 4 runs (97 to 104 atoms): 1,417 to 1,816 s each on 16 vCPUs (AMD EPYC).", "r²SCAN+rVV10 elastic constants in VASP, 5 runs (97 to 104 atoms): 2,643 to 6,429 s each on 16 vCPUs (AMD EPYC, Intel Xeon).", "HSE06 levels in VASP, 4 runs (97 to 104 atoms): 402 to 882 s each on 16 vCPUs (AMD EPYC).", "r²SCAN optical spectrum in VASP, 4 runs (97 to 104 atoms): 1,239 to 1,542 s each on 16 vCPUs (AMD EPYC).", "r²SCAN response to a field in VASP (again, by damped steps, as the Born charges had missed their sum rule), 3 runs (97 to 104 atoms): 4,356 to 5,672 s each on 16 vCPUs (AMD EPYC, Intel Xeon).", "r²SCAN+rVV10 elastic constants in VASP, with no result: 2,916 s on 16 vCPUs (AMD EPYC)."]}